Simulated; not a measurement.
{"material": "amorphous Fe₇₁B₂₃Ge₆", "nominal_atomic_percent": {"B": 23.0, "Fe": 71.0, "Ge": 6.0}, "how_its_cells_were_made": "The learned potential PET-OMat-S 1.0 cooled 4 melts of about 100 atoms (starting temperature 2400 K) at 65 to 66 K/ps, with its pressure corrected to DFT's, to 45% of their starting temperature, and then to 300 K in a few ps. VASP, in r²SCAN at one k-point, with collinear spin from a ferromagnetic start, then relaxed each glass's atoms and volume at 0 K. So fast a quench leaves more disorder than a real glass has, and the composition may really crystallise or unmix.", "cell": "Number 2 of 4. One cell's values scatter about the glass's.", "atoms_in_the_cell": {"B": 24, "Fe": 73, "Ge": 6}, "structure": {"method": "A learned potential's quench, relaxed in r²SCAN by VASP.", "cubic_cell_side_angstrom": 10.261, "positions_angstrom": {"B": [[1.46, 4.44, 1.26], [7.48, 5.1, 0.22], [8.71, 0.56, 9.06], [8.6, 7.24, 8.12], [7.51, 2.2, 5.92], [4.08, 0.25, 2.75], [4.06, 0.98, 4.4], [9.51, 6.76, 0.88], [6.28, 3.14, 5.01], [10.02, 0.83, 7.91], [9.52, 4.15, 7.16], [5.46, 3.39, 1.48], [2.46, 1.7, 10.19], [3.32, 3.18, 6.82], [4.2, 3.67, 2.69], [4.05, 5.04, 3.86], [6.28, 4.81, 7.65], [4.88, 6.42, 2.97], [7.98, 3.49, 9.91], [9.3, 2.4, 2.32], [2.34, 7.77, 1.11], [4.24, 5.58, 10.1], [6.26, 8.32, 10.18], [0.07, 4.79, 8.6]], "Fe": [[5.62, 1.93, 3.06], [2.27, 8.31, 9.31], [8.21, 3.09, 4.02], [4.95, 8.64, 8.39], [8.94, 1.82, 0.45], [5.83, 3.97, 9.61], [8.2, 5.11, 8.52], [0.99, 2.41, 1.45], [7.72, 4.24, 6.2], [9.87, 9.0, 8.48], [1.47, 8.05, 5.66], [1.5, 3.45, 9.62], [8.14, 5.86, 2.19], [9.02, 8.2, 2.3], [1.74, 1.54, 7.91], [8.94, 8.48, 6.33], [4.29, 1.68, 1.04], [8.2, 5.9, 4.61], [5.41, 9.86, 1.05], [4.21, 3.11, 4.77], [3.54, 0.15, 9.36], [9.72, 2.75, 8.74], [0.09, 4.14, 5.17], [2.17, 10.19, 4.11], [6.15, 4.55, 3.46], [7.92, 7.12, 10.13], [2.16, 5.87, 9.9], [4.07, 7.17, 6.67], [2.74, 4.96, 5.67], [5.44, 3.05, 6.97], [3.96, 8.38, 2.62], [3.89, 2.54, 8.8], [2.82, 1.95, 2.94], [7.39, 8.94, 8.5], [6.49, 1.75, 0.09], [0.41, 8.51, 0.56], [5.88, 1.04, 5.48], [2.52, 10.03, 1.28], [6.33, 9.02, 6.21], [7.75, 8.25, 4.3], [3.44, 3.82, 0.68], [9.72, 4.64, 0.34], [8.14, 0.47, 7.06], [5.66, 7.3, 4.56], [8.14, 9.57, 0.42], [5.71, 5.53, 1.26], [0.02, 0.18, 2.08], [9.58, 2.24, 6.28], [5.93, 9.74, 3.62], [7.54, 3.49, 1.66], [7.02, 6.71, 6.77], [9.77, 6.19, 6.68], [3.24, 5.94, 1.86], [0.25, 1.91, 3.88], [1.35, 3.9, 7.27], [0.84, 6.28, 1.79], [4.1, 9.23, 5.21], [3.85, 4.95, 8.09], [5.36, 5.17, 5.73], [6.41, 7.73, 2.04], [5.88, 6.43, 9.0], [9.96, 4.32, 2.78], [2.11, 4.22, 3.32], [1.96, 2.29, 5.4], [3.17, 6.87, 4.33], [3.78, 1.13, 6.55], [8.12, 0.5, 4.67], [10.25, 6.72, 9.24], [1.48, 8.21, 2.93], [0.65, 0.56, 9.89], [7.46, 2.57, 8.1], [0.61, 0.21, 6.13], [4.25, 7.66, 0.26]], "Ge": [[5.72, 0.73, 8.1], [7.63, 0.8, 2.26], [1.83, 6.43, 7.53], [2.66, 9.43, 7.22], [10.05, 9.3, 4.25], [0.63, 6.25, 4.23]]}}, "density": {"method": "The volume that VASP's r²SCAN gave after the learned potential's quench.", "known_error": "Against 31 measured amorphous metals it was 3% high on average, and its root-mean-square error in a change was 9%.", "g_per_cm3": 7.33}}